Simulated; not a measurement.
{"formula": "RbSrIrCl6", "space_group": "P312", "property": "band gap", "method": {"name": "HSE06, without phonons or spin–orbit coupling, but for the values that name the coupling", "program": "dft", "known_error": "We have no test on such crystals, and in our tests on nine compounds of Pd, Pt or Ir without moments, none an oxide, fluoride or chloride, HSE06 missed the measured gap by 0.3 eV on average, either way."}, "notes": ["If this gap lies between the filled and the empty d levels of Ir, excitations within that shell can absorb light far below it.", "HSE06's band edges were sought on its k-mesh, at points where the ground state's bands lie at or near their edges, and where its own levels pointed to a narrower gap. So a place that symmetry doesn't fix is usually taken from those bands, and is only rough.", "The change that spin–orbit coupling makes to the gap is from HSE06 made self-consistent with it.", "Coordinates of k are in the reciprocal axes of the conventional cell."], "values": {"band_gap_eV": 3.77, "gap_type": "indirect, but nearly direct", "valence_top_at": "L", "conduction_bottom_at": "near k = (0.67, −0.33, 0.25)", "least_direct_gap_eV": 3.78, "least_direct_gap_at": "L", "band_gap_with_spin_orbit_eV": 3.58, "gap_type_with_spin_orbit": "direct, or nearly so", "least_direct_gap_with_spin_orbit_eV": 3.58}, "structure": {"cell": {"a": 6.862, "c": 6.883}, "sites": [["Rb", "1a", 0, 0, 0], ["Sr", "1d", "1/3", "2/3", 0.5], ["Ir", "1f", "2/3", "1/3", 0.5], ["Cl", "6l", 0.3905, 0.0562, 0.7049]], "relaxed_in": "r²SCAN+rVV10", "starting_structure": "a calculated one from the Alexandria database"}, "ground_state": {"method": "r²SCAN+rVV10", "program": "dft", "energy_above_hull_meV_per_atom": 84, "band_gap_eV": 2.53, "band_gap_with_spin_orbit_eV": 2.34, "magnetic_order": "none"}, "run_times": {"this_property": ["HSE06 single point with band energies, 2 runs (9 atoms): 36 s (3×3×3 k-mesh, bands at 3 k-points) and 72 s (4×4×4 k-mesh, bands at 2 k-points) on 16 vCPUs (Intel Xeon).", "HSE06+SOC single point with band energies (9 atoms, 3×3×3 k-mesh, bands at 3 k-points): 3.8 min on 16 vCPUs (Intel Xeon).", "Together these used 90 vCPU-minutes."]}}